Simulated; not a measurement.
{"series": "Capture at the (+2/+1) level of Cd on a cation's site, in several hosts", "what_changes": "the host", "about": "These values are gathered from the members' own records, and the series may have further members that aren't given here. A pair of members is compared in the methods that have both. The methods disagree on it if two put it in opposite orders, each by more than any stated margin, and it's otherwise too close to tell if one is within that margin. Signs are counted likewise. A percentage is null where the mean size is within the margin. Agreement between methods doesn't show that they're right.", "quantities": [{"quantity": "the level above the valence band, in eV", "methods_and_checks": ["DFT, in supercells of 120 to 224 sites, with the screened hybrid HSE06, r²SCAN with 1/ε∞ of exact exchange (DD-r²SCAN), the middle-range hybrid HISS and plain r²SCAN. Each has its own band edges and its own curves, along the line between the two charges' minima. A small v is a vacancy. HSE06's levels passed their lab check, missing 55 measured ones, mostly in Si, Ge and GaN, by 0.13 eV on average (10% of the gap), while HISS's and r²SCAN's failed it. HSE06's differences within a host missed by 0.14 eV, nearly their own mean size, its only three in oxides were about 0.4 eV too shallow, and no gate oxide or silicon nitride was checked."], "members": [{"member": "Cd_Zr in monoclinic ZrO₂", "note": "Its own record has further notes. It's outside the gap in r²SCAN.", "HSE06": 0.34, "DD-r²SCAN": 0.77, "HISS": 0.91}, {"member": "Cd_Hf in monoclinic HfO₂", "note": "Its own record has further notes. It's outside the gap in r²SCAN.", "HSE06": 0.23, "DD-r²SCAN": 0.73, "HISS": 0.79, "r²SCAN": -0.21}]}, {"quantity": "the mean of the two charges' relaxation energies, in eV", "methods_and_checks": ["DFT, in supercells of 120 to 224 sites, with the screened hybrid HSE06, r²SCAN with 1/ε∞ of exact exchange (DD-r²SCAN), the middle-range hybrid HISS and plain r²SCAN. Each has its own band edges and its own curves, along the line between the two charges' minima. A small v is a vacancy. These missed their lab check: 20 in HSE06, mostly in GaN, were too large by 0.17 eV on average (53% of their mean), as an offset and not a factor, though changes within a host were good to 28%."], "members": [{"member": "Cd_Zr in monoclinic ZrO₂", "note": "Its own record has further notes. HSE06's, DD-r²SCAN's and r²SCAN's rest on an extended curve.", "HSE06": 1.12, "DD-r²SCAN": 1.19, "HISS": 1.38, "r²SCAN": 0.31}, {"member": "Cd_Hf in monoclinic HfO₂", "note": "Its own record has further notes. HSE06's and DD-r²SCAN's rest on an extended curve.", "HSE06": 1.05, "DD-r²SCAN": 1.17, "HISS": 1.33, "r²SCAN": 0.32}], "agreement": {"margin": 0.03, "all methods": {"on_each_member's_sign": {"agree": 2, "disagree": 0}, "on_each_pair's_order": {"agree": 0, "disagree": 0, "too_close_to_tell": 1}}, "DD-r²SCAN against HSE06": {"on_each_member's_sign": {"agree": 2, "disagree": 0}, "on_each_pair's_order": {"agree": 0, "disagree": 0, "too_close_to_tell": 1}, "mean_difference": 0.095, "mean_absolute_difference_as_percent_of_the_mean_size": 8.8, "mean_absolute_difference_in_changes_between_members_as_percent_of_their_mean_size": 71.4}, "HISS against HSE06": {"on_each_member's_sign": {"agree": 2, "disagree": 0}, "on_each_pair's_order": {"agree": 1, "disagree": 0}, "mean_difference": 0.27, "mean_absolute_difference_as_percent_of_the_mean_size": 24.9, "mean_absolute_difference_in_changes_between_members_as_percent_of_their_mean_size": 28.6}, "r²SCAN against HSE06": {"on_each_member's_sign": {"agree": 2, "disagree": 0}, "on_each_pair's_order": {"agree": 0, "disagree": 0, "too_close_to_tell": 1}, "mean_difference": -0.77, "mean_absolute_difference_as_percent_of_the_mean_size": 71.0, "mean_absolute_difference_in_changes_between_members_as_percent_of_their_mean_size": 114.3}}}, {"quantity": "the classical barrier to capturing a hole, in eV, where the level is in the gap and the curves give one under 2.5", "methods_and_checks": ["DFT, in supercells of 120 to 224 sites, with the screened hybrid HSE06, r²SCAN with 1/ε∞ of exact exchange (DD-r²SCAN), the middle-range hybrid HISS and plain r²SCAN. Each has its own band edges and its own curves, along the line between the two charges' minima. A small v is a vacancy. These missed their lab check: half of 16 in HSE06 were 0.12 to 2.3 eV where the measured activation energy is under 0.09, so a high one doesn't show that the real capture is slow."], "members": [{"member": "Cd_Zr in monoclinic ZrO₂", "note": "Its own record has further notes. HSE06's, DD-r²SCAN's and HISS's rest on an extended curve.", "DD-r²SCAN": 0.03, "HISS": 0.04}, {"member": "Cd_Hf in monoclinic HfO₂", "note": "Its own record has further notes. HSE06's, DD-r²SCAN's and HISS's rest on an extended curve.", "DD-r²SCAN": 0.04, "HISS": 0.06}]}]}